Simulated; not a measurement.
{"formula": "Cs4NaHg3F12", "space_group": "Im-3m", "property": "plasma frequency and Fermi velocity", "method": {"name": "r²SCAN", "program": "The DFT code and BoltzTraP2 26.3.1", "known_error": "In our tests on 28 metals, its plasma frequencies missed the measured ones by 13% in the median and were mostly too high, most of all in the magnets Fe and FeSn, at 1.7 and 2.6 times the measured."}, "notes": ["BoltzTraP2 interpolated the bands from 161 irreducible k-points. The sums over the Fermi surface are at 300 K, without spin–orbit coupling. The plasma frequency is Drude's, unscreened. All electrons are taken to have one mean free path λ, which isn't calculated. Correlations that make electrons heavier are left out.", "These are the figures of the magnetic order that is given, and can change much with that order.", "The remaining notes are on the crystal's structure and ground state.", "Without a U, r²SCAN can turn an insulating oxide or halide with moments into a metal.", "r²SCAN can give a metal moments that are too large, or that the real one lacks, and can choose the wrong order."], "caution": "The crystal's structure or ground state is in some doubt; see the notes after the results.", "values": {"plasma_frequency_eV": 1.27, "rms_fermi_velocity_1e5_m_per_s": 2.07, "resistivity_times_mean_free_path_1e-16_ohm_m2": 67.9, "spin_polarisation_of_current_percent": -100}, "structure": {"cell": {"a": 9.09}, "sites": [["Cs", "8c", 0.25, 0.25, 0.25], ["Na", "2a", 0, 0, 0], ["Hg", "6b", 0, 0.5, 0.5], ["F", "12d", 0.25, 0, 0.5], ["F", "12e", 0.2595, 0, 0]], "relaxed_in": "r²SCAN", "starting_structure": "a calculated one from the Alexandria database"}, "ground_state": {"method": "r²SCAN", "program": "dft", "energy_above_hull_meV_per_atom": 0, "magnetic_order": "ferromagnetic"}, "notes_on_the_results": {"notes": ["The mean plasma frequency is 0.04 eV for the majority spin and 1.27 eV for the minority spin, which add in squares. In these sums the two spins have 0.00 and 0.27 states per eV and atom. With one relaxation time, the current's spin polarisation is 100%, in favour of the minority spin.", "The remaining notes are on the crystal's structure and ground state.", "The ground state's Fermi level lies about 0.2 eV below a gap of about 2.5 eV, with 1 hole between them for every 20 atoms. A functional without exact exchange, or a high symmetry, can spread out a carrier that the real crystal traps."]}, "run_times": {"this_property": ["r²SCAN single point with band energies, 7 runs (20 atoms, 7×7×7 k-mesh, spin-polarised): from 11 s (bands at 16 k-points) to 77 s (bands at 320 k-points) on 16 vCPUs, summing to 3.8 min.", "BoltzTraP2, band interpolation and Boltzmann transport, 4 runs (20 atoms, 6 bands): from 3 s (16 irreducible k-points) to 4 s (161 irreducible k-points) on 4 vCPUs (AMD EPYC), summing to 15 s.", "Together these used 62 vCPU-minutes."]}}